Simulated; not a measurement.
{"material": "amorphous SiO₂/largely crystalline HfO₂ with an oxide layer of 50% Gd and 50% Ta", "family": "dipole layers between amorphous silica and largely crystalline hafnia", "design": {"dopant": "Gd", "codopant": "Ta", "share": 50}, "added_cations_1e14_per_cm2": {"Gd": 3.63, "Ta": 3.63}, "method": "Learned potentials made this structure. NEP89 quenched the two films, and PET-MAD relaxed them, and then, with every mass set to 25 u, melted the middle of the stack at 5000 K, held it at 3200 K for 4.5 ps, cooled it to 1400 K in 9 ps and then to 100 K, and relaxed it. r²SCAN in VASP at 420 eV (PAW, Γ point, dipole correction) then relaxed it for up to 12 steps, towards 0.12 eV/Å. Atoms tagged 0 stayed where the potentials put them, and those tagged 2 moved as one body. A threshold shift is the vacuum step of a blank, which is the same stack with a layer of HfO₂, less this stack's. The learned potential is poor for open 4f shells, so it melted Y in place of Gd, and only the DFT relaxation tells the two apart. There Gd is trivalent, with its 4f electrons held in the core, so their levels are left out of the gap. Our DFT code has no PAW file of Eu, Gd or Yb with 4f in the core, so VASP calculated these cells. The undoped ones are our DFT code's.", "check_against_measurements": "This method missed its check: for six elements, differences between mean shifts were 0.32 V off, where 0.25 was allowed and predicting no change gives 0.44. That supports a large change's direction, and not its size. The other quantities are unchecked. Measured with Gd alone, in other stacks: about −0.35 V from a cap of unknown dose, though +0.11 V without the gate's silicon overlayer (Caraveo-Frescas et al., Applied Physics Letters, 2012).", "limits": "There is no silicon channel, gate metal or fixed charge, and the layer was put at the interface by hand. The potentials have no explicit long-range electrostatics. PET-MAD's energies favour large dipoles more than r²SCAN's do, so it probably exaggerates differences between layers. The slab's free faces can set its gap. The melt's height is fixed by an assumed volume for each oxide, which the added thickness mostly repeats.", "note": "This is one small glass. Its step scatters from glass to glass by 0.6 to 1.2 V, depending on the layer, so only the mean of many is a prediction. A state's shares are of its weight inside VASP's PAW spheres, and another division would give other shares.", "zero_of_the_shifts": "The blank only adds HfO₂ to HfO₂, which should shift nothing, yet its vacuum step lies 0.26 ± 0.05 V from that of the stack with no layer, for an unknown cause. So the zero of these shifts is unsure by about that much, and those from the blank were mostly more negative than the measured ones. This layer's mean shift is negative from the blank and positive from the stack with no layer, so the calculation doesn't show which way it moves a threshold.", "threshold_shift_of_all_cells_V": {"mean": -0.164, "standard_error": 0.07, "cells": 128, "mean_from_the_stack_with_no_layer": 0.1}, "r2SCAN": {"vacuum_step_hafnia_less_silica_eV": -0.268, "slab_gap_eV": 3.566, "highest_filled_state_shares": {"Si": 0.0, "O": 0.95, "Hf": 0.05, "Gd": 0.0, "Ta": 0.0}, "lowest_empty_state_shares": {"Si": 0.01, "O": 0.16, "Hf": 0.1, "Gd": 0.01, "Ta": 0.73}, "threshold_shift_V": -1.211, "largest_force_left_eV_per_angstrom": 0.309, "dopants": {"Gd": {"effective_coordination_number": 4.89, "oxygen_bond_angstrom": 2.282, "share_of_its_oxygens_on_Si": 0.41, "share_of_its_oxygens_on_Hf": 0.47}, "Ta": {"effective_coordination_number": 4.75, "oxygen_bond_angstrom": 1.939, "share_of_its_oxygens_on_Si": 0.37, "share_of_its_oxygens_on_Hf": 0.47}}, "Si_O_Si_bridges": 41, "oxygens_on_one_Si": 14, "O_O_bonds": 0}, "structure_from_the_learned_potentials": {"cell_angstrom": [10.5, 10.5, 30.0], "elements": "Si O Si O O O O O O Si O O Si O O O Si O O O Si O O O Si O O O O O Si O Si Si Si Si Si Si O O O O O Si Si O O O Si O O Si O Si Si O O Si O Si O O O O Si O O O O O Si O O Hf O O O O O O O O Hf Hf O Hf O O Hf O O O O O O O O O Hf Hf Hf Hf Hf Hf Hf O Hf O O O O O Hf Hf Hf Hf O O O Hf O O O Hf O O O Hf O O O O O Hf Hf O O O O Hf O Hf O O Gd O O O O O O O O O Gd Ta O Ta Gd O O Gd O O O Ta O Ta", "tags": "001010011000010001111111000001010000111000110110110101100110010001101110211221221112112121212112221212111221111211212211222211222212122112121221111111111111111111111111", "positions_angstrom": [[4.132, 8.754, 6.143], [2.688, 8.373, 5.441], [9.66, 9.977, 12.223], [7.721, 10.191, 6.504], [7.451, 8.309, 12.585], [3.812, 10.216, 6.751], [1.936, 1.716, 6.261], [4.289, 2.462, 10.506], [0.939, 3.129, 12.999], [5.612, 3.394, 6.855], [0.353, 2.418, 8.351], [10.269, 0.332, 6.857], [8.254, 7.881, 8.678], [9.243, 2.703, 10.549], [8.756, 3.938, 8.113], [3.432, 5.638, 8.561], [9.342, 2.672, 8.944], [8.381, 0.268, 11.615], [2.085, 8.788, 11.817], [3.788, 10.352, 10.473], [3.586, 8.908, 11.135], [6.128, 4.208, 10.869], [6.012, 4.34, 13.626], [1.337, 6.745, 10.305], [0.407, 1.832, 6.813], [3.043, 1.366, 8.531], [9.001, 9.326, 8.661], [4.945, 4.82, 6.431], [0.233, 7.231, 5.762], [10.145, 8.784, 11.216], [9.237, 6.753, 6.201], [3.669, 7.776, 9.999], [8.638, 3.799, 6.486], [2.546, 6.866, 9.186], [3.883, 5.871, 7.006], [1.753, 7.31, 6.288], [0.84, 7.713, 11.543], [1.254, 3.252, 16.593], [1.889, 1.733, 10.873], [9.83, 2.774, 5.986], [2.514, 5.866, 6.111], [5.71, 3.415, 8.459], [1.248, 10.427, 18.914], [0.346, 1.198, 18.511], [7.04, 8.724, 6.285], [9.864, 0.966, 17.247], [0.217, 0.653, 12.442], [8.46, 1.379, 8.467], [5.72, 2.943, 9.998], [6.777, 1.814, 10.445], [4.424, 7.41, 7.031], [7.3, 7.095, 11.623], [5.634, 8.903, 5.481], [6.342, 5.017, 12.199], [8.095, 1.842, 11.376], [9.16, 6.843, 7.824], [8.917, 5.226, 5.773], [3.232, 1.328, 10.108], [7.855, 7.307, 10.125], [3.354, 1.25, 6.962], [6.888, 8.104, 7.806], [0.441, 6.926, 12.874], [7.098, 3.296, 6.19], [4.581, 2.198, 6.451], [8.854, 0.055, 7.617], [2.613, 0.935, 13.251], [4.067, 10.092, 15.363], [1.863, 7.658, 7.908], [7.915, 5.625, 12.266], [5.756, 6.501, 11.816], [1.396, 1.733, 12.414], [8.114, 7.74, 5.538], [9.192, 1.565, 24.505], [8.406, 8.013, 17.551], [9.004, 3.358, 18.229], [6.383, 1.562, 24.555], [9.193, 5.067, 24.502], [8.017, 8.796, 21.015], [1.453, 3.314, 22.743], [3.949, 8.563, 24.506], [6.413, 8.733, 17.778], [2.682, 5.244, 20.969], [10.207, 7.778, 14.63], [10.488, 10.312, 24.131], [7.15, 6.227, 17.365], [9.674, 9.918, 20.538], [3.944, 1.57, 24.501], [4.879, 5.309, 19.409], [7.821, 1.564, 23.032], [2.581, 1.473, 20.859], [3.984, 6.813, 22.546], [9.3, 5.955, 14.717], [9.199, 8.565, 24.505], [1.473, 8.988, 14.469], [1.167, 6.474, 19.088], [3.94, 5.067, 24.506], [6.382, 5.063, 24.556], [3.978, 3.32, 22.546], [8.836, 3.297, 20.305], [5.238, 6.814, 24.132], [10.121, 6.425, 20.54], [2.572, 5.065, 23.03], [6.603, 9.275, 19.716], [5.996, 2.044, 19.416], [3.816, 6.744, 20.293], [6.704, 3.314, 22.742], [10.49, 6.814, 24.127], [4.17, 2.276, 18.53], [7.747, 1.111, 15.251], [6.984, 1.604, 17.794], [5.807, 7.521, 20.156], [9.23, 3.313, 22.548], [3.955, 1.4, 16.738], [4.491, 8.42, 16.742], [7.82, 5.064, 23.031], [6.782, 5.765, 19.34], [9.232, 10.312, 22.548], [1.134, 5.064, 24.553], [5.739, 7.87, 15.256], [3.154, 10.34, 19.871], [1.133, 1.563, 24.559], [6.39, 8.565, 24.557], [6.707, 10.313, 22.74], [5.233, 3.314, 24.129], [5.241, 2.381, 15.636], [2.379, 2.272, 15.987], [6.708, 6.815, 22.745], [5.24, 10.312, 24.13], [1.457, 10.314, 22.743], [3.983, 10.311, 22.549], [0.083, 4.392, 20.395], [9.233, 6.815, 22.545], [6.909, 3.757, 19.499], [2.576, 8.565, 23.032], [2.569, 1.564, 23.032], [10.136, 1.52, 19.958], [5.254, 0.192, 20.045], [1.459, 6.816, 22.738], [0.203, 8.361, 20.753], [10.484, 3.313, 24.132], [8.583, 9.615, 18.804], [7.825, 8.564, 23.033], [1.14, 8.562, 24.555], [2.978, 8.619, 20.791], [7.141, 6.049, 15.222], [8.038, 2.678, 12.787], [9.383, 9.418, 13.715], [8.343, 8.164, 15.581], [10.35, 3.162, 15.804], [8.166, 5.223, 20.913], [8.824, 6.821, 19.102], [1.183, 2.597, 18.152], [7.842, 3.645, 15.448], [1.736, 4.798, 16.827], [6.992, 9.535, 14.227], [6.558, 2.346, 14.294], [0.199, 7.533, 16.7], [3.002, 9.72, 13.839], [9.666, 4.05, 13.783], [2.954, 7.371, 15.952], [4.327, 8.947, 12.607], [2.046, 3.436, 20.147], [5.968, 0.901, 13.369], [7.636, 1.608, 20.792], [3.82, 10.129, 17.853], [8.519, 2.315, 16.776], [3.468, 7.375, 18.311], [1.8, 6.66, 17.341]]}, "structure_after_r2SCAN": {"cell_angstrom": [10.5, 10.5, 30.0], "elements": "Si O Si O O O O O O Si O O Si O O O Si O O O Si O O O Si O O O O O Si O Si Si Si Si Si Si O O O O O Si Si O O O Si O O Si O Si Si O O Si O Si O O O O Si O O O O O Si O O Hf O O O O O O O O Hf Hf O Hf O O Hf O O O O O O O O O Hf Hf Hf Hf Hf Hf Hf O Hf O O O O O Hf Hf Hf Hf O O O Hf O O O Hf O O O Hf O O O O O Hf Hf O O O O Hf O Hf O O Gd O O O O O O O O O Gd Ta O Ta Gd O O Gd O O O Ta O Ta", "tags": "001010011000010001111111000001010000111000110110110101100110010001101110211221221112112121212112221212111221111211212211222211222212122112121221111111111111111111111111", "positions_angstrom": [[4.132, 8.754, 6.143], [2.688, 8.373, 5.441], [9.696, 10.017, 12.208], [7.721, 10.191, 6.504], [7.487, 8.328, 12.551], [3.812, 10.216, 6.751], [1.936, 1.716, 6.261], [4.298, 2.454, 10.495], [1.086, 3.151, 13.002], [5.612, 3.394, 6.855], [0.353, 2.418, 8.351], [10.269, 0.332, 6.857], [8.254, 7.881, 8.678], [9.257, 2.725, 10.545], [8.756, 3.938, 8.113], [3.432, 5.638, 8.561], [9.342, 2.672, 8.944], [8.411, 0.299, 11.598], [2.114, 8.782, 11.806], [3.833, 10.337, 10.453], [3.614, 8.907, 11.147], [6.112, 4.205, 10.902], [6.053, 4.352, 13.654], [1.338, 6.747, 10.299], [0.407, 1.832, 6.813], [3.043, 1.366, 8.531], [9.001, 9.326, 8.661], [4.945, 4.82, 6.431], [0.233, 7.231, 5.762], [10.188, 8.832, 11.194], [9.237, 6.753, 6.201], [3.676, 7.774, 9.996], [8.638, 3.799, 6.486], [2.546, 6.866, 9.186], [3.883, 5.871, 7.006], [1.753, 7.31, 6.288], [0.862, 7.738, 11.53], [1.427, 3.425, 16.531], [1.916, 1.677, 10.886], [9.83, 2.774, 5.986], [2.514, 5.866, 6.111], [5.71, 3.415, 8.459], [1.744, 10.744, 18.724], [0.642, 1.377, 18.451], [7.04, 8.724, 6.285], [10.128, 1.089, 17.218], [0.222, 0.711, 12.477], [8.46, 1.379, 8.467], [5.725, 2.956, 10.003], [6.795, 1.838, 10.443], [4.424, 7.41, 7.031], [7.325, 7.096, 11.622], [5.634, 8.903, 5.481], [6.361, 5.024, 12.225], [8.109, 1.872, 11.384], [9.16, 6.843, 7.824], [8.917, 5.226, 5.773], [3.254, 1.306, 10.106], [7.869, 7.287, 10.115], [3.354, 1.25, 6.962], [6.888, 8.104, 7.806], [0.458, 6.951, 12.859], [7.098, 3.296, 6.19], [4.581, 2.198, 6.451], [8.854, 0.055, 7.617], [2.671, 0.897, 13.259], [4.134, 10.218, 15.421], [1.863, 7.658, 7.908], [7.943, 5.629, 12.26], [5.782, 6.507, 11.826], [1.463, 1.721, 12.442], [8.114, 7.74, 5.538], [9.418, 1.72, 24.488], [8.628, 8.07, 17.525], [9.208, 3.466, 18.209], [6.609, 1.718, 24.539], [9.419, 5.222, 24.486], [8.172, 8.98, 21.003], [1.679, 3.469, 22.727], [4.174, 8.718, 24.49], [6.627, 8.781, 17.719], [2.846, 5.471, 20.96], [10.249, 7.837, 14.614], [10.713, 10.467, 24.115], [7.357, 6.273, 17.387], [9.8, 10.079, 20.519], [4.169, 1.725, 24.484], [5.087, 5.38, 19.482], [8.046, 1.719, 23.016], [2.817, 1.633, 20.895], [4.21, 6.968, 22.53], [9.4, 6.008, 14.724], [9.424, 8.72, 24.489], [1.456, 9.067, 14.423], [1.266, 6.603, 19.011], [4.166, 5.222, 24.49], [6.608, 5.218, 24.54], [4.204, 3.476, 22.53], [9.088, 3.43, 20.292], [5.463, 6.969, 24.115], [10.312, 6.569, 20.53], [2.797, 5.22, 23.014], [6.815, 9.367, 19.63], [6.243, 2.16, 19.421], [4.065, 6.891, 20.298], [6.929, 3.469, 22.726], [10.716, 6.969, 24.111], [4.361, 2.32, 18.593], [7.879, 1.172, 15.263], [7.236, 1.682, 17.836], [6.028, 7.63, 20.111], [9.455, 3.468, 22.532], [4.063, 1.457, 16.795], [4.644, 8.526, 16.782], [8.046, 5.219, 23.015], [6.994, 5.851, 19.352], [9.458, 10.468, 22.531], [1.359, 5.22, 24.537], [5.805, 7.94, 15.259], [3.47, 10.538, 19.921], [1.358, 1.718, 24.543], [6.615, 8.72, 24.541], [6.932, 10.468, 22.723], [5.458, 3.469, 24.113], [5.384, 2.418, 15.754], [2.559, 2.415, 15.989], [6.934, 6.97, 22.729], [5.466, 10.467, 24.114], [1.682, 10.47, 22.727], [4.208, 10.466, 22.532], [0.306, 4.535, 20.376], [9.458, 6.97, 22.529], [7.159, 3.863, 19.497], [2.801, 8.72, 23.016], [2.795, 1.72, 23.016], [10.392, 1.596, 19.9], [5.552, 0.315, 20.077], [1.685, 6.971, 22.721], [0.359, 8.536, 20.656], [10.709, 3.468, 24.116], [8.784, 9.693, 18.754], [8.05, 8.719, 23.017], [1.365, 8.718, 24.538], [3.228, 8.77, 20.74], [7.23, 6.094, 15.239], [8.07, 2.719, 12.78], [9.4, 9.437, 13.683], [8.413, 8.196, 15.556], [10.512, 3.295, 15.758], [8.398, 5.342, 20.91], [8.955, 6.966, 19.15], [1.34, 2.864, 18.114], [7.979, 3.707, 15.441], [1.901, 4.992, 16.666], [7.058, 9.588, 14.216], [6.653, 2.392, 14.356], [0.255, 7.661, 16.691], [3.074, 9.703, 13.914], [9.769, 4.124, 13.702], [3.019, 7.687, 15.923], [4.363, 8.955, 12.616], [2.368, 3.607, 20.089], [6.013, 0.975, 13.407], [7.915, 1.743, 20.788], [4.197, 10.19, 17.926], [8.738, 2.405, 16.769], [3.66, 7.37, 18.26], [1.933, 6.815, 17.289]]}, "run_times": ["melt and quench of 2 cells with the learned potential PET-MAD, 64 runs (168 atoms): 2,312 to 5,656 s each on 4 vCPUs (AMD EPYC, Intel Xeon).", "r²SCAN relaxation in VASP, 128 runs (168 atoms): 1,260 to 5,704 s each on 16 vCPUs (AMD EPYC, Intel Xeon).", "HSE06 single point in VASP, 4 runs (168 atoms): 2,047 to 4,325 s each on 16 vCPUs (AMD EPYC)."]}